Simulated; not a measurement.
{"formula": "Ag4MnCl7", "space_group": "P1", "property": "electric field gradients and quadrupole couplings", "method": {"name": "r²SCAN+U (U = 1.7 eV on Mn)", "program": "dft", "known_error": "In our tests on 74 crystals, none a known magnet or with a U, 83 quadrupole couplings lay typically 10% from the measured ones, but small ones can be far off, and in four salts with nearly degenerate d orbitals Fe's Mössbauer splittings were mostly 1.6 to 3 times too large."}, "notes": ["The gradients are for atoms at rest. Vzz is the tensor's principal value of largest size. A coupling is the size of eQVzz/h, for the isotope's tabulated quadrupole moment Q (Stone, IAEA, INDC(NDS)-0833, 2021). A site's number counts its element's sites in the structure's order.", "The gradients are those of the magnetic state, whose order, uneven filling of the orbitals or slight distortion can give a site a gradient or an asymmetry that the structure's symmetry forbids. Where it makes a site's atoms differ, the largest is given. An NQR line leaves out the hyperfine field of that order, which would split it.", "The remaining notes are on the crystal's structure and ground state.", "r²SCAN+U can choose the wrong magnetic order, or give one to a crystal that really has none."], "caution": "Some of these results are doubtful; see the notes after them.", "structure": {"cell": {"a": 3.705, "b": 6.505, "c": 11.787, "alpha": 77.43, "beta": 84.74, "gamma": 74}, "sites": [["Ag", "1a", 0, 0, 0], ["Ag", "1a", 0.0042, 0.3875, 0.2288], ["Ag", "1a", 0.4451, 0.2704, 0.5738], ["Ag", "1a", 0.7077, 0.8276, 0.4044], ["Mn", "1a", 0.7182, 0.604, 0.8359], ["Cl", "1a", 0.0748, 0.0636, 0.4779], ["Cl", "1a", 0.1066, 0.8786, 0.7798], ["Cl", "1a", 0.3306, 0.3187, 0.8905], ["Cl", "1a", 0.3432, 0.5867, 0.3357], ["Cl", "1a", 0.6443, 0.6823, 0.0386], ["Cl", "1a", 0.6518, 0.1232, 0.189], ["Cl", "1a", 0.8083, 0.5188, 0.6284]], "relaxed_in": "r²SCAN+U (U = 1.7 eV on Mn)", "starting_structure": "a calculated one from the Alexandria database"}, "values": {"sites": {"Ag1": {"Vzz_1e21_V_per_m2": -2.26, "asymmetry": 0.96}, "Ag2": {"Vzz_1e21_V_per_m2": 2.67, "asymmetry": 0.18}, "Ag3": {"Vzz_1e21_V_per_m2": 5.12, "asymmetry": 0.05}, "Ag4": {"Vzz_1e21_V_per_m2": -3.65, "asymmetry": 0.26}, "Mn": {"Vzz_1e21_V_per_m2": -1.17, "asymmetry": 0.63, "isotope": "55Mn", "quadrupole_coupling_size_MHz": 9.35, "highest_NQR_line_MHz": 2.63}, "Cl1": {"Vzz_1e21_V_per_m2": -13.8, "asymmetry": 0.05, "Vzz_axis": "at 87° to its shortest bond (to Ag)", "isotope": "35Cl", "quadrupole_coupling_size_MHz": 27.3, "highest_NQR_line_MHz": 13.7}, "Cl2": {"Vzz_1e21_V_per_m2": -4.25, "asymmetry": 0.5, "Vzz_axis": "at 87° to its shortest bond (to Mn)", "isotope": "35Cl", "quadrupole_coupling_size_MHz": 8.41, "highest_NQR_line_MHz": 4.37}, "Cl3": {"Vzz_1e21_V_per_m2": -10.3, "asymmetry": 0.31, "Vzz_axis": "at 86° to its shortest bond (to Mn)", "isotope": "35Cl", "quadrupole_coupling_size_MHz": 20.4, "highest_NQR_line_MHz": 10.3}, "Cl4": {"Vzz_1e21_V_per_m2": -12.6, "asymmetry": 0.26, "Vzz_axis": "at 86° to its shortest bond (to Ag)", "isotope": "35Cl", "quadrupole_coupling_size_MHz": 25.0, "highest_NQR_line_MHz": 12.6}, "Cl5": {"Vzz_1e21_V_per_m2": -4.08, "asymmetry": 0.26, "Vzz_axis": "at 71° to its shortest bond (to Mn)", "isotope": "35Cl", "quadrupole_coupling_size_MHz": 8.06, "highest_NQR_line_MHz": 4.08}, "Cl6": {"Vzz_1e21_V_per_m2": 5.65, "asymmetry": 0.99, "isotope": "35Cl", "quadrupole_coupling_size_MHz": 11.2, "highest_NQR_line_MHz": 6.43}, "Cl7": {"Vzz_1e21_V_per_m2": 4.77, "asymmetry": 0.86, "Vzz_axis": "at 46° to its shortest bond (to Ag)", "isotope": "35Cl", "quadrupole_coupling_size_MHz": 9.42, "highest_NQR_line_MHz": 5.26}}}, "ground_state": {"method": "r²SCAN+U", "program": "dft", "energy_above_hull_meV_per_atom": 22, "magnetic_order": "antiferromagnetic", "kind_of_order_is_decided_in_this_method": false}, "notes_on_the_results": {"notes": ["At Cl6, a coarser mesh of k-points changes the gradient by 6%.", "By Löwdin's projections, Cl1's p orbital along the axis of Vzz holds 1.97 electrons, and the two across it 1.78 each on average; Cl3's p orbital along the axis of Vzz holds 1.97 electrons, and the two across it 1.84 each on average; Cl4's p orbital along the axis of Vzz holds 1.96 electrons, and the two across it 1.79 each on average. These counts move charge from anions to cations, so they compare only between sites with like neighbours, and to about 0.03 electron. In our tests an imbalance of under 0.2 electron followed the gradient poorly.", "At Ag1, Ag2, Ag3, Ag4 and Mn, a coarser mesh of k-points may change the gradient by up to a quarter, or by 0.04 × 10²¹ V/m² where it is small.", "Where the asymmetry is near 1, Vzz's sign and axis say little.", "The remaining notes are on the crystal's structure and ground state.", "The crystal's relaxation began in space group Cm with 12 atoms in the primitive cell, and didn't keep that symmetry.", "The magnetic order is undecided, since the lowest states are too close to rank with confidence.", "The electrons with a U may settle in several states, and this is the lowest that a search found in this cell.", "The ground state's Fermi level lies about 0.2 eV below a gap of about 2.5 eV, with 2 holes between them for every 24 atoms.", "The crystal comes out as a metal with its U, which suits insulators: a U favours moments, and an order of charges or orbitals that would open a gap can be missed."]}, "run_times": {"this_property": ["r²SCAN+U single point with electric field gradients (24 atoms, 432 k-points, spin-polarised): 13 min on 32 vCPUs (Intel Xeon).", "r²SCAN+U single point with electric field gradients (24 atoms, 208 k-points, spin-polarised): 5.0 min on 16 vCPUs (Intel Xeon).", "r²SCAN+U single point (24 atoms, 192 k-points, spin-polarised): 4.8 min on 16 vCPUs (Intel Xeon).", "Together these used 9.3 vCPU-hours."]}}